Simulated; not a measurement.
{"material": "amorphous Er₀.₇Zn₀.₃O₁.₃₅ on Si", "family": "amorphous insulators on silicon, germanium and other cubic channels", "design": {"channel": "Si", "host": "Er", "guest": "Zn", "share": 0.3, "nitrogen": 0}, "what": "one periodic stack of amorphous Er₀.₇Zn₀.₃O₁.₃₅ and Si(001), with two interfaces", "formula": "Er36Zn15O85Si88", "method": "A stack is periodic, with two abrupt interfaces on Si(001), and has no native oxide, interlayer, hydrogen or fixed charge. The insulator has just enough extra anions to take the electrons of the faces' cut bonds. The insulator was melted and quenched between the faces by the learned potential PET-MAD, with every mass set to 25 u, under restraints that keep the channel whole, its back bonds free of anions, the anions apart and the film unpolarised. Then r²SCAN relaxed it for up to about eight steps at one k-point, with the channel's inner planes held, and lined up the two sides by the potentials at their atoms. The insulator's edges are medians over 6 cells of the glass alone, which PET-MAD quenched and r²SCAN relaxed. They are from PBE0 with 1/ε∞ of exact exchange, in one snapshot of PET-MAD's zero-point and 300 K vibrations. The channel's edges are HSE06's at r²SCAN's lattice, with the valence edge raised as spin–orbit coupling raises r²SCAN's. The code is our DFT code, but for the channel's lattice and spin–orbit shift and the glass's ε∞, which are VASP's.", "check_against_measurements": {"summary": "This method failed its check, against internal photoemission from one group on 12 channels and photoemission from seven groups on silicon. Between channels, a change in the insulator's conduction edge over the channel's valence edge was 0.68 eV off (root mean square), where 0.5 was allowed and predicting no change gives 0.70. A change of insulator was 0.69 eV off for electrons, against 0.64, and 0.87 for holes, against 0.92. Without silica, both were about twice as far off as predicting no change. Against internal photoemission, the conduction edges of insulators other than silica lay 0.5 eV too low on silicon, on average, and 0.5 eV too high on germanium. Barriers for holes were 0.7 eV too high on average, and Al₂O₃'s and HfO₂'s on silicon 0.9 to 2.3 eV too high. Nine of the alloy channels weren't compared, SiGe among them. The channel's gap, which the barrier for electrons subtracts, is unchecked, as are the density, the permittivity and the bonds.", "properties": {}}, "known_limit": "Where our DFT code holds a lanthanide's 4f shell in the core, it uses pslibrary's PAW files with an added f projector. That projector was set by agreement with VASP, so a repeat in VASP isn't wholly independent.", "caveats": ["The potential feels no long-range field, and it sets where the ions near the interface end up, and so the interface's dipole. Melting eight pairs again in r²SCAN moved their mean barriers by up to 0.7 eV, and the standard errors leave that out.", "A stack has a gap if r²SCAN gives it over 0.3 eV at its one k-point. The others are averaged in, and the mean is unsound if they are the majority.", "The learned potential treated Er as Y. DFT has Er with its 4f shell in the core, so the edges leave out any 4f levels.", "By our own rule, a cell is partly crystallised if its cations' strongest Bragg peak is over half a perfect crystal's. Glassy ones have 0.15 to 0.4 of it, and some lie between.", "The hybrid's gaps of these glasses can miss those of real films by about 2 eV either way. Silica's is 9.9 eV against a measured 8.9 (Afanas'ev and Stesmans, 2000)."], "this_stack": {"electron_barrier_ev": 0.651, "hole_barrier_ev": 3.081, "r2scan_gap_at_one_k_point_ev": 1.08}, "mean_of_all_stacks": {"electron_barrier_ev": 0.82, "hole_barrier_ev": 2.91, "percent_with_a_gap": 100.0}, "partly_crystallised": false, "strongest_bragg_peak_of_the_cations": 0.219, "mean_atom_of_the_channel_faces": {"bonds_to_insulator_anions": 2.0, "bonds_to_insulator_cations": 0.0, "bonds_along_the_face": 0.0, "share_with_under_four_bonds": 0.0}, "largest_force_left_ev_angstrom": 0.383, "quench_ps": 13.8, "structure_from_learned_potential": {"lattice_angstrom": [[10.88, 0.0, 0.0], [0.0, 10.88, 0.0], [0.0, 0.0, 32.659]], "sites_fractional": [["Si", 0.9921, 0.0277, 0.4214], ["Si", 0.2153, 0.2229, 0.4195], ["Si", 0.0242, 0.5138, 0.4215], ["Si", 0.2162, 0.7367, 0.4191], ["Si", 0.5288, 0.0115, 0.4085], ["Si", 0.7277, 0.233, 0.4136], ["Si", 0.5096, 0.525, 0.4245], ["Si", 0.7241, 0.7335, 0.4137], ["Si", 0.1237, 0.3729, 0.3762], ["Si", 0.3666, 0.1217, 0.3778], ["Si", 0.1055, 0.8777, 0.3788], ["Si", 0.3668, 0.6275, 0.3793], ["Si", 0.611, 0.379, 0.3785], ["Si", 0.8732, 0.1324, 0.3725], ["Si", 0.6291, 0.8703, 0.3677], ["Si", 0.8749, 0.6179, 0.3789], ["Si", 0.0006, 0.2541, 0.3324], ["Si", 0.2433, 0.9941, 0.3354], ["Si", 0.9938, 0.7475, 0.3348], ["Si", 0.2516, 0.4987, 0.3349], ["Si", 0.4931, 0.2496, 0.3351], ["Si", 0.7552, 0.0021, 0.3309], ["Si", 0.4922, 0.744, 0.3328], ["Si", 0.7468, 0.4963, 0.3356], ["Si", 0.125, 0.125, 0.2915], ["Si", 0.375, 0.375, 0.2915], ["Si", 0.125, 0.625, 0.2915], ["Si", 0.375, 0.875, 0.2915], ["Si", 0.625, 0.125, 0.2915], ["Si", 0.875, 0.375, 0.2915], ["Si", 0.625, 0.625, 0.2915], ["Si", 0.875, 0.875, 0.2915], ["Si", 0.0, 0.0, 0.2498], ["Si", 0.25, 0.25, 0.2498], ["Si", 0.0, 0.5, 0.2498], ["Si", 0.25, 0.75, 0.2498], ["Si", 0.5, 0.0, 0.2498], ["Si", 0.75, 0.25, 0.2498], ["Si", 0.5, 0.5, 0.2498], ["Si", 0.75, 0.75, 0.2498], ["Si", 0.125, 0.375, 0.2082], ["Si", 0.375, 0.125, 0.2082], ["Si", 0.125, 0.875, 0.2082], ["Si", 0.375, 0.625, 0.2082], ["Si", 0.625, 0.375, 0.2082], ["Si", 0.875, 0.125, 0.2082], ["Si", 0.625, 0.875, 0.2082], ["Si", 0.875, 0.625, 0.2082], ["Si", 0.0, 0.25, 0.1666], ["Si", 0.25, 0.0, 0.1666], ["Si", 0.0, 0.75, 0.1666], ["Si", 0.25, 0.5, 0.1666], ["Si", 0.5, 0.25, 0.1666], ["Si", 0.75, 0.0, 0.1666], ["Si", 0.5, 0.75, 0.1666], ["Si", 0.75, 0.5, 0.1666], ["Si", 0.125, 0.125, 0.1249], ["Si", 0.375, 0.375, 0.1249], ["Si", 0.125, 0.625, 0.1249], ["Si", 0.375, 0.875, 0.1249], ["Si", 0.625, 0.125, 0.1249], ["Si", 0.875, 0.375, 0.1249], ["Si", 0.625, 0.625, 0.1249], ["Si", 0.875, 0.875, 0.1249], ["Si", 0.0019, 0.9951, 0.0822], ["Si", 0.2539, 0.2501, 0.0814], ["Si", 0.0039, 0.4957, 0.0813], ["Si", 0.247, 0.7546, 0.0832], ["Si", 0.5012, 0.9991, 0.0828], ["Si", 0.7548, 0.2472, 0.0831], ["Si", 0.5005, 0.4971, 0.0841], ["Si", 0.7578, 0.748, 0.0823], ["Si", 0.1317, 0.374, 0.0371], ["Si", 0.3792, 0.1227, 0.0392], ["Si", 0.124, 0.8725, 0.0375], ["Si", 0.38, 0.6324, 0.045], ["Si", 0.6247, 0.3687, 0.0429], ["Si", 0.8808, 0.1219, 0.0405], ["Si", 0.6377, 0.8818, 0.0423], ["Si", 0.8843, 0.6232, 0.0384], ["Si", 0.0159, 0.2286, 0.9965], ["Si", 0.228, 0.0242, 0.9982], ["Si", 0.035, 0.7158, 0.9932], ["Si", 0.2598, 0.517, 0.0002], ["Si", 0.5359, 0.2169, 0.9983], ["Si", 0.7506, 0.0082, 0.9964], ["Si", 0.5204, 0.7462, 0.0048], ["Si", 0.7249, 0.519, 0.0039], ["O", 0.2631, 0.9092, 0.5542], ["O", 0.0166, 0.4484, 0.798], ["Er", 0.8827, 0.0382, 0.8908], ["Er", 0.5362, 0.9107, 0.5826], ["Zn", 0.3471, 0.8552, 0.6537], ["O", 0.884, 0.9749, 0.7057], ["Zn", 0.119, 0.3417, 0.4907], ["O", 0.7766, 0.2701, 0.458], ["Er", 0.3691, 0.9268, 0.497], ["O", 0.3948, 0.658, 0.8906], ["O", 0.4575, 0.5969, 0.6929], ["Zn", 0.3973, 0.4128, 0.705], ["O", 0.7458, 0.4707, 0.9581], ["O", 0.9822, 0.7266, 0.5822], ["O", 0.1464, 0.0551, 0.7177], ["O", 0.6893, 0.9281, 0.7918], ["O", 0.0649, 0.9771, 0.8028], ["O", 0.3915, 0.2168, 0.705], ["O", 0.3697, 0.8831, 0.7102], ["Zn", 0.8569, 0.8002, 0.7173], ["Er", 0.2216, 0.0762, 0.8361], ["O", 0.6508, 0.1208, 0.9866], ["Er", 0.7607, 0.046, 0.6552], ["O", 0.4154, 0.3816, 0.8327], ["Er", 0.3136, 0.6755, 0.7317], ["O", 0.8727, 0.4437, 0.5963], ["O", 0.3985, 0.0511, 0.7812], ["Zn", 0.711, 0.7163, 0.6557], ["O", 0.1518, 0.6173, 0.9823], ["O", 0.387, 0.0186, 0.6269], ["O", 0.9528, 0.2658, 0.9519], ["O", 0.0463, 0.16, 0.8717], ["Zn", 0.3162, 0.7311, 0.5597], ["Er", 0.8768, 0.9956, 0.7758], ["O", 0.8901, 0.6648, 0.6774], ["O", 0.285, 0.9717, 0.9572], ["O", 0.5722, 0.4205, 0.8948], ["O", 0.8887, 0.8481, 0.8651], ["O", 0.5445, 0.3937, 0.7421], ["O", 0.2684, 0.8066, 0.4582], ["O", 0.0246, 0.3946, 0.6987], ["O", 0.6741, 0.5916, 0.8055], ["O", 0.8444, 0.2398, 0.6602], ["O", 0.1692, 0.8664, 0.6433], ["Er", 0.8551, 0.8695, 0.5751], ["Er", 0.9397, 0.2685, 0.8203], ["O", 0.9041, 0.0001, 0.46], ["O", 0.8905, 0.199, 0.7555], ["Er", 0.8454, 0.4573, 0.662], ["O", 0.1788, 0.6323, 0.8471], ["O", 0.7993, 0.3473, 0.8602], ["Er", 0.3675, 0.754, 0.8304], ["O", 0.5348, 0.0449, 0.5284], ["Zn", 0.8167, 0.3958, 0.4933], ["Er", 0.6145, 0.5888, 0.7391], ["Er", 0.4746, 0.5638, 0.6259], ["O", 0.7057, 0.8547, 0.5347], ["Er", 0.2281, 0.3715, 0.5911], ["Zn", 0.0753, 0.2896, 0.91], ["O", 0.2745, 0.5593, 0.5549], ["Er", 0.0118, 0.1934, 0.7003], ["O", 0.3974, 0.1195, 0.8763], ["Er", 0.6251, 0.4157, 0.8302], ["O", 0.5175, 0.9374, 0.4514], ["O", 0.1255, 0.1297, 0.9841], ["O", 0.6174, 0.6278, 0.9947], ["O", 0.6061, 0.1182, 0.6149], ["Er", 0.2178, 0.5975, 0.9113], ["Er", 0.0578, 0.7856, 0.8271], ["Zn", 0.321, 0.0609, 0.7233], ["Er", 0.7036, 0.7656, 0.8361], ["O", 0.1978, 0.3983, 0.8913], ["O", 0.7513, 0.2909, 0.5461], ["Er", 0.9726, 0.5503, 0.7449], ["O", 0.9952, 0.7415, 0.9463], ["O", 0.7463, 0.7935, 0.4584], ["Er", 0.7217, 0.3032, 0.921], ["Er", 0.4075, 0.2608, 0.7762], ["O", 0.613, 0.2299, 0.7967], ["Er", 0.5471, 0.9098, 0.7437], ["O", 0.7041, 0.699, 0.8997], ["O", 0.2535, 0.8875, 0.8644], ["O", 0.1102, 0.1192, 0.4335], ["O", 0.3261, 0.4268, 0.6486], ["O", 0.6221, 0.6286, 0.4297], ["Zn", 0.7175, 0.4676, 0.569], ["Er", 0.1971, 0.0197, 0.6054], ["Zn", 0.1528, 0.9191, 0.752], ["O", 0.4684, 0.7812, 0.5276], ["Er", 0.5683, 0.2155, 0.5589], ["O", 0.9913, 0.4474, 0.4656], ["O", 0.3337, 0.4865, 0.9578], ["Er", 0.996, 0.5468, 0.5556], ["O", 0.4834, 0.7862, 0.9588], ["O", 0.1359, 0.6268, 0.7033], ["O", 0.7101, 0.863, 0.6224], ["O", 0.4773, 0.7293, 0.7728], ["O", 0.2124, 0.7795, 0.7801], ["O", 0.1226, 0.6237, 0.433], ["Er", 0.7075, 0.9799, 0.4807], ["Er", 0.9274, 0.2439, 0.5881], ["Zn", 0.1668, 0.4671, 0.6742], ["O", 0.0632, 0.3485, 0.5449], ["O", 0.486, 0.5067, 0.4734], ["O", 0.2978, 0.4736, 0.7548], ["O", 0.6239, 0.0863, 0.7052], ["O", 0.9275, 0.755, 0.7718], ["O", 0.4008, 0.3232, 0.5596], ["Er", 0.6293, 0.6708, 0.5057], ["O", 0.2091, 0.2461, 0.8026], ["Er", 0.5582, 0.6018, 0.9265], ["O", 0.6967, 0.1146, 0.8971], ["Zn", 0.4857, 0.1304, 0.6621], ["Zn", 0.4143, 0.4767, 0.5274], ["Er", 0.6097, 0.069, 0.8384], ["Zn", 0.8375, 0.7792, 0.9246], ["Er", 0.6981, 0.2627, 0.7354], ["O", 0.6756, 0.7742, 0.7121], ["O", 0.5304, 0.8724, 0.8557], ["O", 0.7863, 0.4618, 0.7281], ["O", 0.2556, 0.2868, 0.4623], ["Er", 0.0641, 0.7024, 0.6444], ["O", 0.0988, 0.5196, 0.618], ["O", 0.6687, 0.5489, 0.6438], ["O", 0.8287, 0.0956, 0.8304], ["Er", 0.2127, 0.4441, 0.8155], ["O", 0.8133, 0.9472, 0.9558], ["O", 0.6358, 0.1125, 0.4249], ["O", 0.4259, 0.7532, 0.6128], ["Er", 0.3948, 0.3149, 0.8982], ["O", 0.5042, 0.2685, 0.9537], ["O", 0.5632, 0.5446, 0.5598], ["O", 0.9014, 0.0461, 0.5977], ["O", 0.8045, 0.5526, 0.5202], ["Er", 0.4065, 0.9268, 0.9092], ["O", 0.1171, 0.2087, 0.6173]]}, "structure_after_r2scan": {"lattice_angstrom": [[10.88, 0.0, 0.0], [0.0, 10.88, 0.0], [0.0, 0.0, 32.659]], "sites_fractional": [["Si", 0.9904, 0.0317, 0.4211], ["Si", 0.2149, 0.2249, 0.4198], ["Si", 0.0324, 0.5195, 0.4183], ["Si", 0.2215, 0.743, 0.4198], ["Si", 0.5304, 0.0127, 0.4102], ["Si", 0.7264, 0.2354, 0.4148], ["Si", 0.5119, 0.5271, 0.4268], ["Si", 0.7262, 0.7344, 0.4146], ["Si", 0.1281, 0.3742, 0.3751], ["Si", 0.3673, 0.1222, 0.3791], ["Si", 0.1064, 0.8809, 0.3799], ["Si", 0.3707, 0.6314, 0.3809], ["Si", 0.6087, 0.3798, 0.3798], ["Si", 0.8718, 0.1365, 0.3731], ["Si", 0.6297, 0.8723, 0.3688], ["Si", 0.8762, 0.6212, 0.3787], ["Si", 0.0013, 0.2549, 0.3322], ["Si", 0.2438, 0.9953, 0.3357], ["Si", 0.9966, 0.7502, 0.3348], ["Si", 0.2556, 0.5019, 0.3348], ["Si", 0.4933, 0.2496, 0.3354], ["Si", 0.7558, 0.0033, 0.3313], ["Si", 0.4946, 0.7453, 0.3331], ["Si", 0.7463, 0.4969, 0.336], ["Si", 0.125, 0.125, 0.2915], ["Si", 0.375, 0.375, 0.2915], ["Si", 0.125, 0.625, 0.2915], ["Si", 0.375, 0.875, 0.2915], ["Si", 0.625, 0.125, 0.2915], ["Si", 0.875, 0.375, 0.2915], ["Si", 0.625, 0.625, 0.2915], ["Si", 0.875, 0.875, 0.2915], ["Si", 0.0, 0.0, 0.2498], ["Si", 0.25, 0.25, 0.2498], ["Si", 0.0, 0.5, 0.2498], ["Si", 0.25, 0.75, 0.2498], ["Si", 0.5, 0.0, 0.2498], ["Si", 0.75, 0.25, 0.2498], ["Si", 0.5, 0.5, 0.2498], ["Si", 0.75, 0.75, 0.2498], ["Si", 0.125, 0.375, 0.2082], ["Si", 0.375, 0.125, 0.2082], ["Si", 0.125, 0.875, 0.2082], ["Si", 0.375, 0.625, 0.2082], ["Si", 0.625, 0.375, 0.2082], ["Si", 0.875, 0.125, 0.2082], ["Si", 0.625, 0.875, 0.2082], ["Si", 0.875, 0.625, 0.2082], ["Si", 0.0, 0.25, 0.1666], ["Si", 0.25, 0.0, 0.1666], ["Si", 0.0, 0.75, 0.1666], ["Si", 0.25, 0.5, 0.1666], ["Si", 0.5, 0.25, 0.1666], ["Si", 0.75, 0.0, 0.1666], ["Si", 0.5, 0.75, 0.1666], ["Si", 0.75, 0.5, 0.1666], ["Si", 0.125, 0.125, 0.1249], ["Si", 0.375, 0.375, 0.1249], ["Si", 0.125, 0.625, 0.1249], ["Si", 0.375, 0.875, 0.1249], ["Si", 0.625, 0.125, 0.1249], ["Si", 0.875, 0.375, 0.1249], ["Si", 0.625, 0.625, 0.1249], ["Si", 0.875, 0.875, 0.1249], ["Si", 0.0015, 0.9946, 0.0825], ["Si", 0.2537, 0.2503, 0.0815], ["Si", 0.003, 0.4965, 0.0811], ["Si", 0.2473, 0.7533, 0.0831], ["Si", 0.501, 0.9991, 0.0827], ["Si", 0.7537, 0.2479, 0.0832], ["Si", 0.4994, 0.4982, 0.0839], ["Si", 0.7567, 0.7484, 0.0818], ["Si", 0.1305, 0.3739, 0.0372], ["Si", 0.3775, 0.1218, 0.0393], ["Si", 0.1226, 0.8708, 0.0379], ["Si", 0.3784, 0.6315, 0.0438], ["Si", 0.6232, 0.3698, 0.0429], ["Si", 0.8792, 0.1213, 0.0411], ["Si", 0.6344, 0.8807, 0.0413], ["Si", 0.8816, 0.622, 0.0375], ["Si", 0.0158, 0.2264, 0.9978], ["Si", 0.2267, 0.0211, 0.9989], ["Si", 0.0331, 0.7165, 0.9933], ["Si", 0.2556, 0.5172, 0.9994], ["Si", 0.533, 0.2193, 0.9991], ["Si", 0.7477, 0.0114, 0.9968], ["Si", 0.5169, 0.7456, 0.003], ["Si", 0.7214, 0.5183, 0.0026], ["O", 0.281, 0.9175, 0.5596], ["O", 0.0154, 0.4338, 0.7983], ["Er", 0.8679, 0.0408, 0.8922], ["Er", 0.5677, 0.8975, 0.5812], ["Zn", 0.3512, 0.8617, 0.6557], ["O", 0.8799, 0.9701, 0.7092], ["Zn", 0.1263, 0.3542, 0.492], ["O", 0.7716, 0.2796, 0.4595], ["Er", 0.3797, 0.9182, 0.5002], ["O", 0.3915, 0.6444, 0.8874], ["O", 0.4462, 0.6067, 0.6958], ["Zn", 0.392, 0.4208, 0.7115], ["O", 0.7406, 0.467, 0.957], ["O", 0.9822, 0.726, 0.5857], ["O", 0.138, 0.0681, 0.7195], ["O", 0.6932, 0.9223, 0.7924], ["O", 0.0586, 0.9816, 0.8059], ["O", 0.4027, 0.222, 0.7114], ["O", 0.3635, 0.8932, 0.7131], ["Zn", 0.8522, 0.7941, 0.7217], ["Er", 0.1982, 0.0863, 0.8457], ["O", 0.649, 0.1248, 0.9865], ["Er", 0.7689, 0.0395, 0.6585], ["O", 0.4084, 0.3734, 0.8341], ["Er", 0.3049, 0.6834, 0.7352], ["O", 0.868, 0.4424, 0.6007], ["O", 0.4501, 0.0475, 0.7886], ["Zn", 0.7099, 0.7144, 0.6588], ["O", 0.1495, 0.6182, 0.9811], ["O", 0.3526, 0.049, 0.6429], ["O", 0.9503, 0.2657, 0.9539], ["O", 0.0285, 0.1702, 0.8731], ["Zn", 0.3318, 0.7424, 0.5676], ["Er", 0.8741, 0.9978, 0.778], ["O", 0.887, 0.6588, 0.6797], ["O", 0.2825, 0.9651, 0.9581], ["O", 0.5624, 0.4226, 0.8956], ["O", 0.8823, 0.8534, 0.8653], ["O", 0.5377, 0.4019, 0.7485], ["O", 0.2715, 0.8098, 0.4605], ["O", 0.0176, 0.3998, 0.7004], ["O", 0.6611, 0.5954, 0.8076], ["O", 0.8503, 0.2341, 0.6609], ["O", 0.1731, 0.8586, 0.643], ["Er", 0.8694, 0.8741, 0.5766], ["Er", 0.917, 0.2721, 0.8236], ["O", 0.9014, 0.0055, 0.4602], ["O", 0.8773, 0.1998, 0.7581], ["Er", 0.8356, 0.4613, 0.6657], ["O", 0.1713, 0.6337, 0.8465], ["O", 0.7832, 0.3513, 0.8619], ["Er", 0.3638, 0.7612, 0.8327], ["O", 0.5452, 0.0365, 0.5303], ["Zn", 0.831, 0.4193, 0.4825], ["Er", 0.6043, 0.5946, 0.7422], ["Er", 0.4694, 0.5689, 0.6294], ["O", 0.7194, 0.8513, 0.5367], ["Er", 0.2333, 0.3786, 0.5949], ["Zn", 0.0659, 0.3, 0.912], ["O", 0.3193, 0.5672, 0.5716], ["Er", 0.0007, 0.2042, 0.7069], ["O", 0.3674, 0.1301, 0.8829], ["Er", 0.6102, 0.4193, 0.8314], ["O", 0.5199, 0.9384, 0.4534], ["O", 0.1248, 0.1276, 0.9847], ["O", 0.6139, 0.627, 0.9927], ["O", 0.5983, 0.0841, 0.6167], ["Er", 0.2155, 0.5976, 0.9098], ["Er", 0.0541, 0.7869, 0.8272], ["Zn", 0.3069, 0.0713, 0.7054], ["Er", 0.6969, 0.7661, 0.838], ["O", 0.1902, 0.4015, 0.8901], ["O", 0.744, 0.2693, 0.5591], ["Er", 0.9697, 0.5466, 0.7481], ["O", 0.9914, 0.7447, 0.9466], ["O", 0.7483, 0.7929, 0.4599], ["Er", 0.7023, 0.3031, 0.9214], ["Er", 0.4107, 0.2412, 0.7804], ["O", 0.621, 0.2375, 0.7994], ["Er", 0.5392, 0.9117, 0.7476], ["O", 0.7015, 0.6982, 0.8998], ["O", 0.2563, 0.8959, 0.8662], ["O", 0.1069, 0.1245, 0.4335], ["O", 0.324, 0.4284, 0.6533], ["O", 0.6283, 0.6268, 0.4317], ["Zn", 0.7181, 0.4457, 0.5668], ["Er", 0.1899, 0.0227, 0.6087], ["Zn", 0.1604, 0.9396, 0.7568], ["O", 0.4811, 0.7775, 0.5296], ["Er", 0.5639, 0.1999, 0.5644], ["O", 0.9992, 0.4494, 0.462], ["O", 0.3255, 0.4831, 0.9562], ["Er", 0.9844, 0.5442, 0.562], ["O", 0.4792, 0.7841, 0.9566], ["O", 0.1297, 0.6309, 0.7062], ["O", 0.7322, 0.8584, 0.6235], ["O", 0.4706, 0.7345, 0.7744], ["O", 0.213, 0.7949, 0.783], ["O", 0.1284, 0.6279, 0.4326], ["Er", 0.7093, 0.9758, 0.4814], ["Er", 0.9296, 0.2435, 0.5952], ["Zn", 0.1647, 0.4717, 0.6776], ["O", 0.0757, 0.37, 0.5466], ["O", 0.4924, 0.5129, 0.477], ["O", 0.2858, 0.4902, 0.7581], ["O", 0.6335, 0.0924, 0.706], ["O", 0.9301, 0.7439, 0.7745], ["O", 0.4088, 0.3246, 0.5646], ["Er", 0.6382, 0.6668, 0.5068], ["O", 0.2201, 0.2344, 0.8039], ["Er", 0.5541, 0.605, 0.9254], ["O", 0.684, 0.1149, 0.8956], ["Zn", 0.4978, 0.1305, 0.6669], ["Zn", 0.4352, 0.479, 0.5339], ["Er", 0.6114, 0.0642, 0.8346], ["Zn", 0.8357, 0.7802, 0.924], ["Er", 0.6881, 0.2699, 0.7389], ["O", 0.6722, 0.7737, 0.7146], ["O", 0.5274, 0.8723, 0.8574], ["O", 0.7823, 0.4605, 0.7316], ["O", 0.256, 0.2885, 0.4628], ["Er", 0.0608, 0.7017, 0.6478], ["O", 0.0995, 0.5237, 0.6201], ["O", 0.6583, 0.5451, 0.6509], ["O", 0.8204, 0.0952, 0.8313], ["Er", 0.2098, 0.4363, 0.8167], ["O", 0.8082, 0.9542, 0.955], ["O", 0.6392, 0.1122, 0.4272], ["O", 0.4505, 0.7689, 0.618], ["Er", 0.3856, 0.3234, 0.9008], ["O", 0.5011, 0.2699, 0.9538], ["O", 0.582, 0.5529, 0.5631], ["O", 0.9179, 0.0445, 0.6025], ["O", 0.8098, 0.5471, 0.5204], ["Er", 0.4049, 0.9445, 0.9095], ["O", 0.1221, 0.2149, 0.6148]]}, "definitions": "The barrier for holes is the channel's valence edge less the insulator's, and that for electrons is the insulator's conduction edge less the channel's. By our own rule, the glass's valence edge passes over one filled level for every 20 anions, which in oxides usually puts it 0.2 to 0.7 eV under the highest, and with nitrogen can put it further. Its conduction edge passes over up to as many empty levels that are spread over fewer than ten atoms.", "run_times": ["r²SCAN and HSE06 on the channel's crystal in our DFT code (8 atoms): 26 s on 16 vCPUs (Intel Xeon).", "melt, quench and vibrations of the glass with PET-MAD, 6 runs (108 atoms): 1,760 to 2,204 s each on 4 vCPUs (AMD EPYC).", "r²SCAN relaxation of the glass in our DFT code, 6 runs (108 atoms): 135 to 1,040 s each on 16 vCPUs (AMD EPYC, Intel Xeon).", "levels of the glass in our DFT code, once with HSE06 and twice with dielectric-dependent PBE0, 6 runs (108 atoms): 291 to 541 s each on 16 vCPUs (AMD EPYC, Intel Xeon).", "melt and quench of the insulator on the channel with PET-MAD, 10 runs (224 atoms): 713 to 1,513 s each on 16 vCPUs (AMD EPYC, Intel Xeon).", "r²SCAN relaxation of the stack in our DFT code, 10 runs (224 atoms): 163 to 412 s each on 16 vCPUs (AMD EPYC, Intel Xeon)."]}